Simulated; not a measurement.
{"material": "amorphous SiO₂/largely crystalline HfO₂ with an oxide layer of 75% P and 25% Pa", "family": "dipole layers between amorphous silica and largely crystalline hafnia", "design": {"dopant": "P", "codopant": "Pa", "share": 25}, "added_cations_1e14_per_cm2": {"P": 5.44, "Pa": 1.81}, "method": "Learned potentials made this structure. NEP89 quenched the two films, and PET-MAD relaxed them, and then, with every mass set to 25 u, melted the middle of the stack at 5000 K, held it at 3200 K for 4.5 ps, cooled it to 1400 K in 9 ps and then to 100 K, and relaxed it. r²SCAN at 500 eV (PAW, Γ point, dipole correction) then relaxed it for up to 12 steps, towards 0.12 eV/Å. Atoms tagged 0 stayed where the potentials put them, and those tagged 2 moved as one body. The undoped stacks' and crystalline oxides' values were calculated beforehand in the DFT code, with the same PAW files. A threshold shift is the vacuum step of a blank, which is the same stack with a layer of HfO₂, less this stack's. In trials with P alone, no chain of bonds joined the silica to the hafnia in 3 of 16 cells. The shift of such a cell is that of two separate faces with the oxide between them, and not of a bonded gate stack.", "check_against_measurements": "This method missed its check: for six elements, differences between mean shifts were 0.32 V off, where 0.25 was allowed and predicting no change gives 0.44. That supports a large change's direction, and not its size. The other quantities are unchecked. No measured shift was compared for P. No measured shift was compared for Pa.", "limits": "There is no silicon channel, gate metal or fixed charge, and the layer was put at the interface by hand. The potentials have no explicit long-range electrostatics. PET-MAD's energies favour large dipoles more than r²SCAN's do, so it probably exaggerates differences between layers. The slab's free faces can set its gap. The melt's height is fixed by an assumed volume for each oxide, which the added thickness mostly repeats.", "note": "This is one small glass. Its step scatters from glass to glass by 0.6 to 1.2 V, depending on the layer, so only the mean of many is a prediction. A state's shares are as the DFT code divides it among the atoms, and another division would give other shares.", "zero_of_the_shifts": "The blank only adds HfO₂ to HfO₂, which should shift nothing, yet its vacuum step lies 0.26 ± 0.05 V from that of the stack with no layer, for an unknown cause. So the zero of these shifts is unsure by about that much, and those from the blank were mostly more negative than the measured ones.", "threshold_shift_of_all_cells_V": {"mean": -0.594, "standard_error": 0.094, "cells": 126, "mean_from_the_stack_with_no_layer": -0.326}, "r2SCAN": {"vacuum_step_hafnia_less_silica_eV": -1.712, "slab_gap_eV": 2.145, "highest_filled_state_shares": {"Si": 0.0, "O": 0.95, "Hf": 0.05, "P": 0.0, "Pa": 0.0}, "lowest_empty_state_shares": {"Si": 0.0, "O": 0.09, "Hf": 0.0, "P": 0.0, "Pa": 0.91}, "threshold_shift_V": -0.22, "largest_force_left_eV_per_angstrom": 0.073, "dopants": {"P": {"effective_coordination_number": 3.91, "oxygen_bond_angstrom": 1.538, "share_of_its_oxygens_on_Si": 0.0, "share_of_its_oxygens_on_Hf": 0.58}, "Pa": {"effective_coordination_number": 5.4, "oxygen_bond_angstrom": 2.165, "share_of_its_oxygens_on_Si": 0.18, "share_of_its_oxygens_on_Hf": 0.0}}, "Si_O_Si_bridges": 47, "oxygens_on_one_Si": 2, "O_O_bonds": 0}, "structure_from_the_learned_potentials": {"cell_angstrom": [10.5, 10.5, 30.0], "elements": "Si O O O O Si Si O O O Si O Si O O Si Si O Si Si O O O O O O O Si O O Si O O O O O O O Si O Si Si O O Si O Si O O O O Si O O O O Si O O O Si O O Si O O Si O O Si Si Si O Hf Hf O O O O O O O O Hf O Hf O O O O O Hf O Hf O Hf O O O O O Hf Hf O O Hf Hf O O O O O Hf Hf O O O O Hf Hf O O O O Hf Hf O O O O Hf Hf O O Hf Hf O Hf Hf O O O Hf O P O O O P O O O O O P O O Pa O Pa O O O P P O O O O O O P", "tags": "0000010110110111001010101011001011000011011001010110110111100001101001002212221211111122212121211221211122121112221111221221121112222221122122111111111111111111111111111111", "positions_angstrom": [[2.89, 8.423, 5.703], [7.888, 6.806, 6.052], [8.286, 2.009, 7.03], [9.665, 8.575, 5.555], [4.387, 8.602, 5.128], [9.33, 1.812, 12.184], [6.776, 9.222, 8.585], [4.181, 3.455, 9.639], [0.81, 4.744, 13.144], [8.072, 8.752, 7.721], [0.115, 9.759, 12.106], [0.036, 5.472, 10.516], [1.938, 3.24, 6.77], [7.286, 0.021, 9.408], [9.736, 2.737, 15.239], [9.072, 5.716, 9.854], [1.843, 8.073, 8.244], [3.144, 2.26, 6.291], [8.397, 7.484, 11.951], [1.388, 6.0, 6.245], [6.145, 2.093, 10.456], [4.971, 0.527, 5.538], [1.601, 9.089, 12.298], [1.742, 9.541, 5.346], [8.085, 4.65, 10.621], [8.966, 5.626, 8.24], [8.639, 7.208, 10.356], [8.048, 4.595, 12.256], [0.643, 9.047, 7.703], [0.4, 2.81, 6.466], [0.493, 1.203, 9.972], [2.182, 4.626, 6.008], [4.114, 8.172, 11.591], [8.828, 3.249, 12.79], [7.006, 9.18, 5.293], [5.868, 2.868, 5.982], [1.496, 6.551, 7.777], [10.315, 5.756, 5.948], [2.5, 8.05, 11.391], [6.047, 8.268, 9.698], [8.16, 8.385, 6.127], [6.8, 0.685, 10.813], [8.02, 0.95, 11.81], [10.125, 0.452, 6.076], [8.85, 5.644, 6.616], [2.069, 1.592, 9.984], [0.329, 9.528, 6.166], [2.147, 8.229, 9.806], [4.987, 1.571, 8.042], [10.199, 2.277, 10.902], [2.06, 6.572, 11.839], [9.874, 1.693, 7.047], [0.15, 10.228, 10.546], [5.761, 10.172, 11.52], [2.157, 7.042, 5.268], [6.811, 7.851, 12.165], [5.648, 8.575, 11.256], [2.116, 4.094, 10.954], [9.445, 8.648, 12.401], [5.635, 9.435, 7.458], [4.702, 1.822, 6.449], [6.578, 3.609, 8.344], [3.113, 8.473, 7.32], [1.213, 5.221, 11.61], [10.264, 0.654, 12.937], [1.97, 3.516, 8.355], [2.613, 3.13, 9.792], [10.328, 1.296, 8.532], [8.047, 4.34, 6.152], [5.485, 2.695, 9.128], [7.188, 3.207, 6.874], [5.518, 9.542, 5.845], [3.483, 2.122, 23.044], [10.482, 0.652, 24.437], [3.436, 10.23, 20.836], [6.978, 2.121, 23.049], [5.228, 4.609, 24.814], [5.234, 7.05, 24.865], [6.993, 6.283, 19.16], [5.234, 9.858, 24.81], [7.472, 3.803, 15.603], [5.115, 3.505, 21.153], [10.399, 3.377, 19.24], [5.416, 7.509, 19.279], [3.905, 10.184, 16.658], [1.828, 7.687, 19.151], [10.48, 4.649, 22.857], [10.477, 7.373, 23.052], [10.488, 9.9, 22.853], [9.283, 0.756, 20.292], [1.735, 9.856, 24.808], [5.361, 2.185, 19.354], [3.48, 4.65, 22.859], [3.394, 4.765, 20.786], [10.48, 2.124, 23.051], [6.94, 4.934, 20.724], [1.738, 6.004, 20.296], [3.481, 7.37, 23.054], [8.728, 4.609, 24.813], [3.535, 6.267, 18.408], [6.985, 7.369, 23.046], [8.675, 2.419, 19.379], [0.018, 4.722, 20.611], [5.268, 8.738, 21.104], [1.735, 1.797, 24.861], [3.483, 0.651, 24.436], [6.936, 10.092, 20.745], [8.727, 7.053, 24.872], [5.441, 7.776, 17.23], [7.559, 1.335, 15.307], [8.648, 8.824, 21.227], [3.487, 9.895, 22.854], [6.981, 5.903, 24.441], [8.729, 3.239, 23.339], [7.022, 1.07, 19.419], [1.994, 8.632, 21.1], [2.188, 2.458, 14.635], [3.564, 0.833, 18.894], [6.98, 0.654, 24.44], [8.73, 8.489, 23.337], [5.141, 0.811, 20.937], [1.728, 4.605, 24.813], [8.735, 9.862, 24.805], [5.031, 6.052, 20.709], [0.166, 10.021, 20.804], [1.73, 8.486, 23.337], [1.09, 7.122, 17.317], [7.022, 8.802, 19.215], [8.655, 3.494, 21.198], [5.228, 1.802, 24.867], [5.23, 3.241, 23.339], [5.234, 8.487, 23.338], [1.724, 7.048, 24.867], [6.981, 9.899, 22.856], [10.476, 5.901, 24.442], [8.653, 7.495, 19.511], [1.742, 0.692, 20.928], [1.732, 3.239, 23.337], [3.478, 5.901, 24.444], [0.011, 8.442, 19.507], [8.729, 1.802, 24.866], [6.982, 4.647, 22.858], [5.64, 0.688, 15.843], [8.782, 6.012, 20.924], [3.598, 4.884, 17.688], [6.983, 6.776, 15.492], [1.725, 9.786, 18.006], [4.653, 1.856, 14.612], [5.8, 7.776, 15.755], [5.546, 1.784, 17.385], [2.348, 4.564, 16.865], [8.683, 6.058, 12.726], [10.107, 5.52, 16.155], [8.61, 2.319, 17.347], [10.165, 6.54, 17.322], [4.856, 4.804, 16.836], [3.693, 8.922, 18.984], [0.921, 4.09, 15.132], [6.902, 3.586, 19.26], [5.785, 5.039, 14.818], [1.761, 3.652, 21.274], [6.562, 4.594, 12.897], [9.988, 5.883, 18.734], [3.547, 2.616, 13.803], [8.318, 2.541, 15.884], [3.448, 2.184, 12.416], [9.046, 7.564, 17.351], [4.701, 7.032, 14.915], [3.861, 4.146, 14.086], [3.758, 3.857, 18.87], [6.074, 9.206, 15.289], [3.184, 10.148, 17.971]]}, "structure_after_r2SCAN": {"cell_angstrom": [10.5, 10.5, 30.0], "elements": "Si O O O O Si Si O O O Si O Si O O Si Si O Si Si O O O O O O O Si O O Si O O O O O O O Si O Si Si O O Si O Si O O O O Si O O O O Si O O O Si O O Si O O Si O O Si Si Si O Hf Hf O O O O O O O O Hf O Hf O O O O O Hf O Hf O Hf O O O O O Hf Hf O O Hf Hf O O O O O Hf Hf O O O O Hf Hf O O O O Hf Hf O O O O Hf Hf O O Hf Hf O Hf Hf O O O Hf O P O O O P O O O O O P O O Pa O Pa O O O P P O O O O O O P", "tags": "0000010110110111001010101011001011000011011001010110110111100001101001002212221211111122212121211221211122121112221111221221121112222221122122111111111111111111111111111111", "positions_angstrom": [[2.89, 8.423, 5.703], [7.888, 6.806, 6.052], [8.286, 2.009, 7.03], [9.665, 8.575, 5.555], [4.387, 8.602, 5.128], [9.438, 1.753, 12.16], [6.776, 9.222, 8.585], [4.183, 3.467, 9.624], [0.865, 4.767, 13.11], [8.072, 8.752, 7.721], [0.153, 9.67, 12.067], [0.13, 5.511, 10.475], [1.938, 3.24, 6.77], [7.3, 0.022, 9.41], [9.456, 2.157, 15.183], [9.139, 5.672, 9.843], [1.843, 8.073, 8.244], [3.144, 2.26, 6.291], [8.409, 7.423, 11.949], [1.388, 6.0, 6.245], [6.116, 2.079, 10.455], [4.971, 0.527, 5.538], [1.623, 8.993, 12.291], [1.742, 9.541, 5.346], [8.257, 4.525, 10.637], [8.966, 5.626, 8.24], [8.623, 7.124, 10.361], [8.194, 4.517, 12.264], [0.643, 9.047, 7.703], [0.4, 2.81, 6.466], [0.552, 1.129, 9.925], [2.182, 4.626, 6.008], [4.16, 8.193, 11.6], [9.136, 3.247, 12.864], [7.006, 9.18, 5.293], [5.868, 2.868, 5.982], [1.496, 6.551, 7.777], [10.315, 5.756, 5.948], [2.563, 8.011, 11.367], [6.069, 8.273, 9.708], [8.16, 8.385, 6.127], [6.828, 0.699, 10.808], [8.047, 1.07, 11.783], [10.125, 0.452, 6.076], [8.85, 5.644, 6.616], [2.12, 1.5, 9.828], [0.329, 9.528, 6.166], [2.178, 8.223, 9.8], [4.987, 1.571, 8.042], [10.327, 2.213, 10.905], [2.218, 6.49, 11.759], [9.874, 1.693, 7.047], [0.19, 10.163, 10.515], [5.866, 10.155, 11.572], [2.157, 7.042, 5.268], [6.836, 7.802, 12.169], [5.698, 8.569, 11.27], [2.105, 3.959, 10.977], [9.467, 8.586, 12.36], [5.635, 9.435, 7.458], [4.702, 1.822, 6.449], [6.578, 3.609, 8.344], [3.113, 8.473, 7.32], [1.294, 5.192, 11.563], [10.297, 0.556, 12.908], [1.97, 3.516, 8.355], [2.629, 3.061, 9.761], [10.328, 1.296, 8.532], [8.047, 4.34, 6.152], [5.484, 2.694, 9.12], [7.188, 3.207, 6.874], [5.518, 9.542, 5.845], [3.102, 1.509, 22.811], [10.101, 0.039, 24.204], [3.071, 9.653, 20.615], [6.597, 1.509, 22.815], [4.846, 3.996, 24.581], [4.852, 6.438, 24.632], [6.604, 5.691, 18.964], [4.853, 9.246, 24.577], [7.236, 3.271, 15.566], [4.717, 2.897, 20.889], [9.993, 2.666, 19.066], [5.043, 6.941, 19.105], [3.62, 9.584, 16.465], [1.462, 7.114, 18.934], [10.098, 4.037, 22.624], [10.096, 6.76, 22.818], [10.107, 9.288, 22.62], [8.67, 0.095, 20.312], [1.354, 9.243, 24.575], [4.966, 1.597, 19.085], [3.099, 4.038, 22.625], [3.012, 4.161, 20.549], [10.099, 1.512, 22.818], [6.56, 4.323, 20.496], [1.352, 5.398, 20.035], [3.1, 6.758, 22.821], [8.347, 3.996, 24.579], [3.148, 5.735, 18.126], [6.604, 6.756, 22.812], [8.25, 1.758, 19.22], [-0.355, 4.073, 20.373], [4.876, 8.141, 20.889], [1.354, 1.185, 24.627], [3.102, 0.039, 24.202], [6.621, 9.538, 20.509], [8.346, 6.441, 24.639], [5.107, 7.261, 17.058], [7.193, 0.849, 15.052], [8.287, 8.154, 21.011], [3.106, 9.283, 22.62], [6.6, 5.29, 24.208], [8.348, 2.626, 23.106], [6.58, 0.431, 19.066], [1.587, 8.044, 20.879], [1.942, 2.246, 14.144], [3.187, 0.263, 18.651], [6.598, 0.041, 24.206], [8.349, 7.876, 23.103], [4.779, 0.217, 20.694], [1.347, 3.993, 24.58], [8.354, 9.249, 24.572], [4.63, 5.45, 20.479], [-0.25, 9.426, 20.586], [1.349, 7.874, 23.103], [0.711, 6.536, 17.11], [6.676, 8.202, 19.029], [8.248, 2.88, 20.982], [4.847, 1.19, 24.634], [4.849, 2.629, 23.106], [4.852, 7.874, 23.105], [1.343, 6.435, 24.633], [6.6, 9.286, 22.623], [10.095, 5.289, 24.209], [8.282, 6.875, 19.309], [1.325, 0.08, 20.637], [1.35, 2.627, 23.104], [3.097, 5.288, 24.211], [-0.368, 7.876, 19.259], [8.348, 1.189, 24.633], [6.601, 4.034, 22.624], [5.282, 0.15, 15.624], [8.42, 5.376, 20.689], [3.228, 4.355, 17.408], [6.763, 6.29, 15.425], [1.383, 9.195, 17.706], [4.148, 1.045, 14.318], [5.555, 7.279, 15.615], [5.108, 1.341, 17.078], [2.006, 4.048, 16.522], [8.718, 6.007, 12.736], [9.743, 4.973, 15.901], [8.229, 1.567, 17.195], [9.796, 5.958, 17.116], [4.51, 4.288, 16.585], [3.318, 8.354, 18.786], [0.521, 3.633, 14.821], [6.542, 2.971, 19.034], [5.669, 4.56, 14.709], [1.385, 3.047, 21.036], [6.724, 4.324, 12.88], [9.608, 5.224, 18.476], [3.39, 2.092, 13.466], [8.009, 1.942, 15.758], [3.352, 1.753, 12.05], [8.684, 6.977, 17.156], [4.534, 6.519, 14.708], [4.048, 3.474, 13.816], [3.352, 3.319, 18.58], [5.866, 8.696, 15.161], [2.833, 9.564, 17.739]]}, "run_times": ["melt and quench of 2 cells with the learned potential PET-MAD, 64 runs (172 atoms): 2,131 to 17,304 s each on 4 vCPUs (AMD EPYC, Intel Xeon).", "r²SCAN relaxation, 128 runs (172 atoms): 285 to 2,963 s each on 16 vCPUs (AMD EPYC, Intel Xeon).", "HSE06 single point, 4 runs (172 atoms): 396 to 627 s each on 16 vCPUs (AMD EPYC)."]}